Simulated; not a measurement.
{"subject": "GaP with S on 1.56% of the P sites (3.9×10²⁰ cm⁻³)", "series": ["Dopants on 1.56% of the P sites of GaP (3.9×10²⁰ cm⁻³)", "S on P in GaP"], "host": {"name": "GaP", "space_group": "F-43m", "conventional_vectors_ang": {"a": [5.452, 0.0, 0.0], "b": [0.0, 5.452, 0.0], "c": [0.0, 0.0, 5.452]}, "about": "Its lattice was relaxed beforehand in our DFT code, with r²SCAN.", "conduction_edge_at": "0.86 of the way from Γ to X", "valence_edge_at": "Γ"}, "cell": {"about": "One neutral dopant in a periodic cell with the undoped lattice, so the dopants form an ordered array, all of them substitutional, with no pairs, clusters or compensating defects. It doesn't show whether so much can be dissolved, or how much of it would be active in a real sample. In particular, one neutral dopant can't form a negative DX centre by taking another's electron.", "formula": "Ga64P63S", "nearest_dopants_apart_ang": 15.4, "vectors_ang": [[0.0, 10.904, 10.904], [10.904, 0.0, 10.904], [10.904, 10.904, 0.0]]}, "structure": {"method": "r²SCAN in VASP 6.6.1 (our patched build), on a k-mesh of 3×3×3, through Γ, with our own optimiser. PBEsol first relaxed 6 starts with no symmetry in a cell of 64 atoms: the dopant on its site, with its neighbours moved out or in, with a bond broken in either of two ways, and shaken. r²SCAN then relaxed the lowest few there, each with the symmetry that it nearly had, and the best once more with no symmetry and a bond stretched. The lowest, and up to three others that might be lower at this concentration, were then relaxed in this cell. A form with less symmetry is taken only if it's lower by about 0.03 eV. In r²SCAN, a dopant whose valence differs from the replaced atom's began with a moment, and unless one is given lost it, or was lower without it. A hybrid's own relaxation, which wasn't run, might trap a carrier that this leaves free.", "site": "P site, beside 4 Ga", "point_group": "-43m", "keeps_the_site's_symmetry": true, "dopant's_move_ang": 0.0, "bonds_ang": ["Ga 2.451", "Ga 2.451", "Ga 2.451", "Ga 2.451"], "the_replaced_atom's_bonds_ang": ["Ga 2.361", "Ga 2.361", "Ga 2.361", "Ga 2.361"], "atoms_near_the_dopant_ang": ["S 0.000 0.000 0.000", "Ga 1.415 1.415 -1.415", "Ga -1.415 -1.415 -1.415", "Ga 1.415 -1.415 1.415", "Ga -1.415 1.415 1.415", "P 2.728 2.728 0.011", "P -2.728 -2.728 0.011", "P 2.728 0.011 2.728", "P -0.011 -2.728 2.728", "P -2.728 0.011 -2.728", "P -0.011 2.728 -2.728", "P 0.011 2.728 2.728", "P -2.728 -0.011 2.728", "P -2.728 2.728 -0.011", "P 0.011 -2.728 -2.728", "P 2.728 -0.011 -2.728", "P 2.728 -2.728 -0.011"]}, "lattice_strain": {"no_result": "It's left out, as this cell's k-mesh is too coarse. "}, "bands": {"method": "Each method is a self-consistent run in VASP 6.6.1 (our patched build) on the structure above, with a Gaussian smearing of 0.08 eV and no spin–orbit coupling. Our own script unfolds its orbitals by projecting them on the host's Bloch states. A doped cell's band edge is where most of the weight of the host's edge state has gone, so the dopant's own states may lie in the gap beyond it. Where the dopant splits degenerate states, an edge or valley is the mean of those that fold onto one k-point of the cell. Changes are from the same cell with no dopant, and an edge's own shift is against the mean potential at the cores of the host's atoms beyond the dopant's neighbours. A share on an atom is that of the weight within all the atoms' spheres. Carriers count as free where over half of their orbital (or 35%, if that gives a whole number of them) lies on the host's few states nearest the edge, or nearly all on its nearest dozen, and the edge itself holds some. Two filled orbitals that share one such state evenly count as one. The plane waves reach 430 eV, with the PAW files Ga_d_GW, P_GW and S_GW. The undoped host's Fermi surface for that many carriers comes from fine k-meshes of its primitive cell, in the same method, at 0 K, and gives the rigid bands' values. The unfolded band's shift and slope at 2 pairs of k-points then give the values with the dopant, and those with the same carriers in a uniform background in its place. Those points lie away from the array's Bragg planes, on HSE06's surface for the nearest of 0.5, 1, 2 or 3 carriers in the cell. An ordered array also slows an orbital just by mixing in the host's states that it folds nearby, as a random alloy wouldn't. So the slope is divided by that which the same mixture of up to 14 of the nearest would have in the rigid bands. The Fermi level and the edges keep the array's repulsion between those states, except among nearly level ones, whose mean is taken. The optical mass is ne²/ε₀ωp², with ωp unscreened, so a measured plasma edge lies lower by about √ε∞. It has no enhancement by phonons. None of these functionals has the carriers' dynamical screening, which narrows a real doped crystal's gap, and only the hybrid has part of their exchange.", "known_error": "The masses missed our check against measured plasma energies: for 10 pairs of host and dopant, HSE06's median error was 32%, and the meta-GGAs' 19 to 34%. In HSE06, Mo in In₂O₃ got no mass, and counts as a miss. P in Ge was within 1%, Sn in In₂O₃ about 10% too light, C in GaAs 45% too heavy, and Nb in SrTiO₃ 65% too light. Two labs' masses for Al in ZnO themselves differ by a factor of 1.8. The rise of the absorption edge, or of the Fermi level over the valence edge, missed our check: for 10 donors in oxides and GaN, HSE06's was always above the measured one, by a median of 0.24 eV, or 82%, and the meta-GGAs' by 0.23 to 0.29 eV. It had the right order in 39 of the 41 pairs of one lab's samples that differ by over 0.05 eV. The gap's narrowing by carriers missed our check: for Si in β-Ga₂O₃ and Zn in GaAs, HSE06 gave only about 12% of that inferred from measurements, and the meta-GGAs about 5%. In our tests on F in ZnO and Al in Si, a cutoff of 620 eV with finer grids moved the meta-GGAs' change of gap, Fermi level and mass by at most 1%. For Al in 54 atoms of Si, a finer k-mesh moved HSE06's by 3%, 1% and under 1%. The array's shape matters. For 147 dopants in two shapes of cell, scaled to one concentration, r²SCAN's change of gap differed by a median of 0.012 eV (28% of it), and for one in ten by over 0.04 eV, or more than its own size. Between two shapes of cell, for 120 donors and acceptors in r²SCAN, the dopant's effect on the Fermi level differed by a median of 0.006 eV (2% of its depth), and for one in ten by over 0.04 eV (9%). Its effect on the mass differed by under 4% of the mass for nine in ten. ", "r²SCAN, a meta-GGA": {"k_mesh": "3×3×3, through Γ", "spin": "It was run without spin.", "outcome": "Each dopant gives 1 free electron to the host's conduction band, or 3.9×10²⁰ cm⁻³.", "undoped_gap_eV": 1.851, "gap_change_eV": -0.008, "conduction_edge": {"shift_eV": -0.038, "weight_kept_percent": 91, "on_the_dopant_percent": 2.7}, "valence_edge": {"shift_eV": -0.031, "weight_kept_percent": 98, "on_the_dopant_percent": 0.5}, "next_valleys": [{"band": "conduction", "at": "L", "from_the_edge_when_undoped_eV": 0.184, "change_eV": 0.017}, {"band": "conduction", "at": "Γ", "from_the_edge_when_undoped_eV": 0.486, "change_eV": -0.068}], "free_electrons": {"with_the_dopant": {"fermi_level_above_the_conduction_edge_eV": 0.133, "fermi_level_above_the_valence_edge_eV": 1.976, "optical_mass_in_electron_masses": 0.393, "unscreened_plasma_energy_eV": 1.16}, "undoped_in_a_uniform_background": {"gap_change_eV": -0.004, "fermi_level_above_the_conduction_edge_eV": 0.141, "optical_mass_in_electron_masses": 0.393, "unscreened_plasma_energy_eV": 1.16}, "undoped_with_rigid_bands": {"fermi_level_above_the_conduction_edge_eV": 0.141, "optical_mass_in_electron_masses": 0.393, "unscreened_plasma_energy_eV": 1.16, "states_at_the_fermi_level_per_eV_cm3": 4.3e+21}, "rigid_bands'_change_with_spin_orbit_coupling": {"fermi_level's_depth_eV": 0.0, "optical_mass_percent": 0}}, "band_at_the_fermi_surface": {"slope_over_the_undoped_band's": 1.0, "at_each_pair_of_k_points": [1.0, 1.0], "with_only_the_seven_nearest_put_down_to_the_array": 0.97, "with_the_array's_own_slowing": 0.86, "weight_kept_percent": 82, "on_the_dopant_percent": 3.5, "mostly_in_its_shell": "s", "on_the_replaced_atom_when_undoped_percent": 0.6}}, "TASK, a meta-GGA made for band gaps": {"k_mesh": "3×3×3, through Γ", "spin": "It was run without spin.", "outcome": "Each dopant gives 1 free electron to the host's conduction band, or 3.9×10²⁰ cm⁻³.", "undoped_gap_eV": 2.368, "gap_change_eV": -0.012, "conduction_edge": {"shift_eV": -0.043, "weight_kept_percent": 93, "on_the_dopant_percent": 2.4}, "valence_edge": {"shift_eV": -0.031, "weight_kept_percent": 98, "on_the_dopant_percent": 0.5}, "next_valleys": [{"band": "conduction", "at": "L", "from_the_edge_when_undoped_eV": 0.232, "change_eV": 0.021}, {"band": "conduction", "at": "Γ", "from_the_edge_when_undoped_eV": 0.797, "change_eV": 0.036}], "free_electrons": {"with_the_dopant": {"fermi_level_above_the_conduction_edge_eV": 0.14, "fermi_level_above_the_valence_edge_eV": 2.496, "optical_mass_in_electron_masses": 0.357, "unscreened_plasma_energy_eV": 1.22}, "undoped_in_a_uniform_background": {"gap_change_eV": -0.013, "fermi_level_above_the_conduction_edge_eV": 0.147, "optical_mass_in_electron_masses": 0.355, "unscreened_plasma_energy_eV": 1.22}, "undoped_with_rigid_bands": {"fermi_level_above_the_conduction_edge_eV": 0.146, "optical_mass_in_electron_masses": 0.352, "unscreened_plasma_energy_eV": 1.23, "states_at_the_fermi_level_per_eV_cm3": 4.2e+21}}, "band_at_the_fermi_surface": {"slope_over_the_undoped_band's": 0.99, "at_each_pair_of_k_points": [0.98, 0.99], "with_only_the_seven_nearest_put_down_to_the_array": 0.97, "with_the_array's_own_slowing": 0.88, "weight_kept_percent": 86, "on_the_dopant_percent": 3.1, "mostly_in_its_shell": "s", "on_the_replaced_atom_when_undoped_percent": 0.6}}, "LAK, a meta-GGA made for gaps and bonding": {"k_mesh": "3×3×3, through Γ", "spin": "It was run without spin.", "outcome": "Each dopant gives 1 free electron to the host's conduction band, or 3.9×10²⁰ cm⁻³.", "undoped_gap_eV": 2.251, "gap_change_eV": -0.008, "conduction_edge": {"shift_eV": -0.038, "weight_kept_percent": 91, "on_the_dopant_percent": 2.8}, "valence_edge": {"shift_eV": -0.031, "weight_kept_percent": 98, "on_the_dopant_percent": 0.5}, "next_valleys": [{"band": "conduction", "at": "L", "from_the_edge_when_undoped_eV": 0.229, "change_eV": 0.014}, {"band": "conduction", "at": "Γ", "from_the_edge_when_undoped_eV": 0.66, "change_eV": 0.067}], "free_electrons": {"with_the_dopant": {"fermi_level_above_the_conduction_edge_eV": 0.129, "fermi_level_above_the_valence_edge_eV": 2.372, "optical_mass_in_electron_masses": 0.399, "unscreened_plasma_energy_eV": 1.15}, "undoped_in_a_uniform_background": {"gap_change_eV": 0.001, "fermi_level_above_the_conduction_edge_eV": 0.138, "optical_mass_in_electron_masses": 0.397, "unscreened_plasma_energy_eV": 1.16}, "undoped_with_rigid_bands": {"fermi_level_above_the_conduction_edge_eV": 0.138, "optical_mass_in_electron_masses": 0.397, "unscreened_plasma_energy_eV": 1.16, "states_at_the_fermi_level_per_eV_cm3": 4.5e+21}}, "band_at_the_fermi_surface": {"slope_over_the_undoped_band's": 0.99, "at_each_pair_of_k_points": [1.0, 0.99], "with_only_the_seven_nearest_put_down_to_the_array": 0.96, "with_the_array's_own_slowing": 0.85, "weight_kept_percent": 81, "on_the_dopant_percent": 3.6, "mostly_in_its_shell": "s", "on_the_replaced_atom_when_undoped_percent": 0.6}}, "no_result": {"HSE06": "It wasn't run in this cell."}, "agreement": "The methods agree on the number of free carriers. At the undoped lattice the gap changes by no more than 0.01 eV in r²SCAN and LAK, and narrows in TASK. Against the rigid bands', the optical mass changes by no more than 8% in r²SCAN, TASK and LAK."}, "run_times": ["PBEsol relaxation of a doped cell in VASP, 6 runs (64 atoms): 171 to 383 s each on 8 vCPUs (AMD EPYC, Intel Xeon).", "r²SCAN relaxation of a doped cell in VASP, 3 runs (64 to 128 atoms): 741 to 4,649 s each on 32 vCPUs (AMD EPYC, Intel Xeon).", "r²SCAN bands of the doped cell in VASP (128 atoms): 2,345 s on 32 vCPUs (AMD EPYC).", "r²SCAN bands of the undoped cell in VASP (128 atoms): 2,488 s on 32 vCPUs (Intel Xeon).", "r²SCAN bands of the undoped cell with carriers in a uniform background in VASP (128 atoms): 2,048 s on 32 vCPUs (Intel Xeon).", "TASK bands of the doped cell in VASP (128 atoms): 2,528 s on 32 vCPUs (AMD EPYC).", "TASK bands of the undoped cell in VASP (128 atoms): 4,173 s on 32 vCPUs (Intel Xeon).", "TASK bands of the undoped cell with carriers in a uniform background in VASP (128 atoms): 2,483 s on 32 vCPUs (AMD EPYC).", "LAK bands of the doped cell in VASP (128 atoms): 2,314 s on 32 vCPUs (Intel Xeon).", "LAK bands of the undoped cell in VASP (128 atoms): 1,868 s on 32 vCPUs (AMD EPYC).", "LAK bands of the undoped cell with carriers in a uniform background in VASP (128 atoms): 2,355 s on 32 vCPUs (AMD EPYC).", "r²SCAN stress of the doped cell in VASP (128 atoms): 4,589 s on 32 vCPUs (AMD EPYC).", "r²SCAN stress of the undoped cell in VASP (128 atoms): 3,200 s on 32 vCPUs (Intel Xeon)."]}